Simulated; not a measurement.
{"formula": "LaAu2", "space_group": "P6/mmm", "property": "vacancy", "of": {"defect": "Au vacancy", "charge": 0}, "method": {"name": "r²SCAN supercell, relaxed in a fixed cell", "program": "dft", "known_error": "In 25 pure metals the vacancy's energy was 0.3 eV from the measured one on average and up to 1.1 eV off; no alloy or metallic compound was checked, and of magnetic compounds only two oxides, whose O vacancies were 0.3 and 0.9 eV too high."}, "notes": ["It is in a supercell of 48 atoms that repeats every 9.5 Å.", "Its cell was run without spin, so no moment was looked for.", "In the compound the chemical potential of Au is at most its element's, and wherever it is lower, the vacancy costs less by as much.", "The values leave out spin–orbit coupling."], "values": {"formation_energy_with_its_atom_put_in_its_element_eV": 1.35, "the_same_with_no_atom_moved_eV": 1.55, "element_as": "fcc Au (space group Fm-3m)", "change_of_net_moment_muB": null}, "structure": {"cell": {"a": 4.757, "c": 3.721}, "sites": [["La", "1a", 0, 0, 0], ["Au", "2d", "1/3", "2/3", 0.5]], "relaxed_in": "r²SCAN", "starting_structure": "a calculated one from the Materials Project"}, "ground_state": {"method": "r²SCAN", "program": "dft", "energy_above_hull_meV_per_atom": 0, "magnetic_order": "none"}, "notes_on_the_results": {"notes": ["Relaxing moves the nearest atoms: 3 Au by 0.20 Å inwards.", "A learned potential (PET-OMat) gave DFT its first guess, and found no other low minimum by pushing the atoms around this vacancy.", "The remaining notes are on the crystal's structure and ground state.", "The crystal's relaxation began in space group Imma with 6 atoms in the primitive cell, and ended within 0.03 Å of the higher symmetry of space group P6/mmm."]}, "run_times": {"this_property": ["The learned potential PET-OMat, relaxations of a supercell with a vacancy (47 atoms, 1 defect position): 33 s on 16 vCPUs (AMD EPYC).", "r²SCAN relaxation in a fixed cell, 2 runs (18 k-points, 3 steps): 61 s (47 atoms) and 68 s (48 atoms) on 16 vCPUs (Intel Xeon).", "r²SCAN single point, 3 runs: from 11 s (3 atoms, 288 k-points) to 1.8 min (47 atoms, 18 k-points) on 4 vCPUs (Intel Xeon), summing to 2.3 min.", "r²SCAN single point (47 atoms, 144 k-points): 1.8 min on 16 vCPUs (Intel Xeon).", "Together these used 82 vCPU-minutes.", "Its runs, timed or not, include those on the perfect crystal, but not any shared ones behind its element's energy."]}}